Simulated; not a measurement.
{"formula": "Sr2ScRhO5", "space_group": "Cmc2_1", "property": "orbital make-up of the electronic states", "method": {"name": "r²SCAN, with Löwdin's projections of the states", "program": "our DFT code", "known_error": "In our tests on 61 crystals, our DFT code and VASP agreed within 0.05 eV on a centre and 1 point on a share nine times in ten, but another choice of orbitals often changes a share by 10 to 60% of itself, and typically moves a centre by 0.1 eV, or by 0.3 for an early metal's d and 0.7 for a metal's p."}, "notes": ["Our DFT code projects the states on free atoms' orbitals, made orthogonal by Löwdin's method, and our own script averages over energy, so counts and shares are approximate.", "A shell's centre is the mean energy of the middle 80% of its filled states, over all its element's atoms, and its marks are the means around their 10% and 90% points. Its count includes its share of the bonds, so a formally empty shell has one too.", "What a shell has below the lowest energy that is counted, as in the 2s bands of N, O and F, is left out, so its count can be short.", "Energies are from the valence-band top, and states are counted down to −12 eV. A shell may have gaps between its marks, so its centre is a mean and needn't be a level. Weight in a distant band can pull a mark far out, and the centre too.", "The shares of the highest filled and the lowest empty state are means over any states that are degenerate with them. Those within 0.3 eV can differ, since a flatter band nearby can outweigh that state.", "The rest of the states lies in shells that aren't named, such as most elements' outer s, or in no orbital, as between the atoms. Most metals' empty p shells aren't projected on, so their neighbours' counts and shares take in part of that weight.", "The empty d shell of Sr is projected on for the shares, and not for the counts.", "The d shells of Sr and Sc are wide enough to take in part of the neighbours' states, so their weight in the filled states can be too high.", "The remaining notes are on the crystal's structure and ground state.", "In our tests on compounds of Rh, Ir, Pd, Pt or Au with oxygen or a halogen, the gap in r²SCAN was typically 30 to 50% narrower than HSE06's, which may itself be too wide."], "structure": {"cell": {"a": 3.411, "b": 13.345, "c": 10.604}, "sites": [["Sr", "4a", 0, 0.1055, 0], ["Sr", "4a", 0, 0.1411, 0.383], ["Sc", "4a", 0, 0.4627, 0.2158], ["Rh", "4a", 0, 0.2182, 0.6567], ["O", "4a", 0, 0.0645, 0.6255], ["O", "4a", 0, 0.2807, 0.0366], ["O", "4a", 0, 0.3063, 0.2752], ["O", "4a", 0, 0.3777, 0.6789], ["O", "4a", 0, 0.4989, 0.3938]], "relaxed_in": "r²SCAN", "starting_structure": "a calculated one from the Alexandria database"}, "values": {"filled_shells": {"Sc 3d": {"electrons_per_atom": 1.3, "centre_eV": -3.56, "lower_mark_eV": -5.1, "upper_mark_eV": -1.9}, "Rh 4d": {"electrons_per_atom": 7.4, "centre_eV": -2.35, "lower_mark_eV": -5.2, "upper_mark_eV": -0.3}, "O 2p": {"electrons_per_atom": 5.1, "centre_eV": -3.13, "lower_mark_eV": -5.1, "upper_mark_eV": -1.4}}, "shares_within_0.3_eV_of_the_valence_band_top_percent": {"Rh 4d": 57, "O 2p": 39, "Sr 4d": 1, "Sc 3d": 1, "the rest": 2}, "shares_within_0.3_eV_of_the_conduction_band_bottom_percent": {"Rh 4d": 58, "O 2p": 29, "Sr 4d": 4, "Sc 3d": 1, "the rest": 9}, "shares_of_the_highest_filled_state_percent": {"Rh 4d": 55, "O 2p": 41, "Sr 4d": 2, "Sc 3d": 1, "the rest": 2}, "shares_of_the_lowest_empty_state_percent": {"Rh 4d": 59, "O 2p": 24, "Sr 4d": 7, "Sc 3d": 1, "the rest": 9}}, "ground_state": {"method": "r²SCAN", "program": "our DFT code", "energy_above_hull_meV_per_atom": 117, "magnetic_order": "none"}, "run_times": {"this_property": ["Our DFT code, r²SCAN single point with density of states, 2 runs (18 atoms, 192 k-points, 1,734-point k-mesh for the density of states): 94 to 98 s each on 16 vCPUs (AMD EPYC).", "Of these, the runs added for the analysis of the shells (methods run: r²SCAN) used 25 vCPU-minutes.", "Of these, the runs added for the analysis of the band edges (methods run: r²SCAN) used 26 vCPU-minutes.", "A calculation may also rest on runs that weren't added for it."]}}